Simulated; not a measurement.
{"formula": "SiC", "crystal": "4H-SiC", "space_group": "P6_3mc", "property": "how much a point defect lowers the lattice thermal conductivity", "of": {"defect": "F on C's site", "site": "2b (0.3333, 0.6667, 0.4381)", "charge": 3, "unpaired_electrons": 0, "guest's_distance_from_that_site_in_r²SCAN_Å": 0.21, "masses_amu": {"F": 19.0, "C": 12.0}, "1e20_per_cm3_as_percent_of_the_atoms": 0.1}, "series": ["Defects on C's site in 4H-SiC, at a charge of +3, as scatterers of heat", "F on C's site in 4H-SiC, at each charge, as a scatterer of heat", "F on C's site in different crystals, at a charge of +3, as a scatterer of heat"], "method": {"programs": "VASP 6.6.1 for the forces, phono3py 4.13 for three-phonon scattering and the Boltzmann equation, FourPhonon 1.3 for four-phonon scattering, and our own scripts for the sum over the three lowest branches, isotope scattering (by Tamura's formula), relaxations, force constants and T-matrix", "steps": ["The defect's spin and starting structure were taken from a separate search of ours in VASP, among several structures. By that search's energies in r²SCAN, set against HSE06's band edges, this is its stable charge for Fermi levels from 0 to 1.26 eV above the valence-band top, in a gap of 3.14 eV.", "It was relaxed in r²SCAN in supercells of 72 and 256 sites, and from r²SCAN's structure in HSE06 and in PBEsol in 72, each at that method's own lattice constants, in a uniform background charge. Since one k-point can distort a defect in the small supercell, r²SCAN relaxed it there with 3 symmetric ones, and the force that one alone then leaves was taken out of the other two methods' relaxations. Its distances and stretching constants are given for the large supercell in r²SCAN, and for the small one in the other two.", "In each of those, force constants were calculated for the guest and its first neighbours, and for any far-moved or spin-bearing atoms and their neighbours, by moves of ±0.02 Å, with symmetry used for equivalent atoms. In r²SCAN's small supercell that was done for the nearest 17 atoms, out to about the second neighbours, and every method takes the outer ones' part from there. HSE06 and PBEsol take the change from the small supercell to the large one from r²SCAN. Further out, to about 8 Å, the change in the force constants comes from the defect's strain and the pure crystal's third-order constants.", "Each phonon's rate of scattering is the T-matrix's, which holds to all orders for one defect in an endless crystal (after Mingo and others, 2010). It's averaged over the defect's orientations, multiplied by the concentration, and added to the phonon's other rates. A rate that is given for a frequency is a weighted mean over the phonons within about 12% of it, each scaled to it as the fourth power (or within about 20% and as the square, for the pure crystal's). So near a sharp resonance it can be far from the rate at that very frequency. Mass and bonds interfere, so their separate parts don't add up to the whole. A resonance here is a frequency at which one scattering channel's phase shift rises through an odd multiple of π/2, where that channel scatters as strongly as it can. It may be sharp or very broad, and is counted only if the shift goes on by at least 0.1π before it falls back. The shifts are found with the crystal's spectrum smoothed over about 0.2% of its highest frequency, so a resonance that needs a sharper feature of that spectrum, such as a flat band's edge, isn't counted. In 200 tests on coarser grids of frequencies and wavevectors, 96% gave the same result within 3%. In the others the lowest resonance moved by up to 60%, or was found on only one grid.", "The pure crystal was relaxed in each method, at 0 K and with no thermal expansion. HSE06's was relaxed in r²SCAN with the hybrid's change in the forces and stress added, as found in a supercell of 72 atoms.", "Its harmonic force constants come from moving each atom by ±0.02 Å, in r²SCAN in a supercell of 256 atoms. HSE06's and PBEsol's are those, plus the method's own difference from r²SCAN in 72 atoms. Each supercell has one k-point, away from Γ, and a cutoff of 420 eV. The dipoles' long-range part has VASP's Born charges in PBEsol, and the electronic permittivity in r²SCAN from our DFT code. It's multiplied by 1.02 in HSE06 and 0.92 in PBEsol, as fitted to their distant force constants.", "Its third- and fourth-order constants were fitted to the forces in small, randomly shaken supercells, in r²SCAN and in PBEsol. HSE06 has no fit of its own. It takes r²SCAN's, with the third order multiplied by 1.03, the ratio of the two methods' cubic forces in one shaken supercell.", "The conductivity is the lattice's alone, with three-phonon, four-phonon and natural isotope scattering, and is a mean over directions unless one is named. Relaxation times were summed over a mesh of 3,703 wavevectors, except in the three lowest branches, which our own script summed over 6,000 distinct ones that crowd towards Γ. There the three- and four-phonon rates are interpolated, with the three-phonon ones near Γ calculated on meshes two and four times as fine. For longer waves than were calculated, both are taken to fall as the square of the frequency. What the full solution of the Boltzmann equation adds to the relaxation times' result was taken from a mesh of 1,125 wavevectors, and the tunnelling between branches was added."], "known_error": "This method missed our pass mark against measurements at 300 K. For 11 impurities that give few free carriers, r²SCAN's added thermal resistivity is typically off by a factor of 1.6, either way, where the mark was 1.5. The worst three are off by 2.5 to 3, and the conductivity itself typically by 22%. Of 21 pairs of their samples that differ clearly, 15 are in the right order. A twelfth impurity gave no result. It's much worse for dopants that give free carriers. For five in Si, 3C-SiC and GaN, the measured added resistivity is typically four times r²SCAN's, and can be far more, probably because the carriers' own scattering is left out. So these values aren't those of a crystal with that many free carriers. The change in the force constants is cut off beyond the nearest atoms, in every method alike. Against r²SCAN's own forces for a frozen sound wave, on ten dopants, that put the bonds' part of the scattering off by about 10% in the middle of the acoustic band, and by a typical factor of 1.5 (2.7 at worst) at the lowest frequencies tested, either way. Against published calculations of 12 defects, r²SCAN's added resistivity is within 40% for nine. For three shallow dopants it's about two to four times smaller than theirs, which we haven't explained."}, "results": {"r²SCAN": {"mean_conductivity_at_300_K_without_free_carriers_W_per_m_K": {"pure": 412, "1e17 per cm³": 410, "1e18 per cm³": 393, "1e19 per cm³": 320, "1e20 per cm³": 170, "1e21 per cm³": 56.8}, "defects_per_cm3_that_lower_it_by": {"a tenth": 2.7e+18, "half": 6e+19}, "with_1e20_defects_per_cm3": {"fall_at_300_K_percent": 59, "added_thermal_resistivity_at_300_K_m_K_per_kW": 3.4, "conductivity_at_300_K_with_part_of_the_scattering_W_per_m_K": {"the change of mass alone": 399, "the change of the bonds alone": 172}, "other_conductivities_W_per_m_K": {"across c, at 300 K": {"pure": 438, "with_defects": 176}, "along c, at 300 K": {"pure": 360, "with_defects": 159}, "at 200 K": {"pure": 898, "with_defects": 264}, "at 400 K": {"pure": 260, "with_defects": 129}, "at 600 K": {"pure": 150, "with_defects": 90.1}, "with boundaries that limit free paths to 20 nm, at 300 K": {"pure": 32.1, "with_defects": 25.6}, "with boundaries that limit free paths to 100 nm, at 300 K": {"pure": 93.8, "with_defects": 55.4}, "with boundaries that limit free paths to 1000 nm, at 300 K": {"pure": 233, "with_defects": 93.8}}, "below_which_half_of_the_heat_is_carried_by_relaxation_times_at_300_K": {"frequency_THz": {"pure": 5.1}, "free_path_nm": {"pure": 700}}, "mean_scattering_rates_of_phonons_at_300_K_per_ns": {"2 THz": {"by_the_defects": 0.83, "by_their_mass_alone": 0.0044, "by_their_bonds_alone": 0.74, "in_the_pure_crystal": 1.9}, "3 THz": {"by_the_defects": 16, "by_their_mass_alone": 0.023, "by_their_bonds_alone": 7.8, "in_the_pure_crystal": 6.6}, "4 THz": {"by_the_defects": 210, "by_their_mass_alone": 0.075, "by_their_bonds_alone": 230, "in_the_pure_crystal": 6.6}, "6 THz": {"by_the_defects": 57, "by_their_mass_alone": 0.44, "by_their_bonds_alone": 82, "in_the_pure_crystal": 22}, "8 THz": {"by_the_defects": 110, "by_their_mass_alone": 2.4, "by_their_bonds_alone": 66, "in_the_pure_crystal": 30}, "12 THz": {"by_the_defects": 79, "by_their_mass_alone": 2.5, "by_their_bonds_alone": 72, "in_the_pure_crystal": 100}}}, "lowest_resonance": {"frequency_THz": 3.6}, "the_guest's_neighbours": [{"to": "1 Si", "distance_Å": 1.89, "stretching_constant_eV_per_Å2": -0.4}, {"to": "2 Si", "distance_Å": 2.28, "stretching_constant_eV_per_Å2": -2.7}, {"to": "1 Si", "distance_Å": 2.37, "stretching_constant_eV_per_Å2": -2.1}], "C's_neighbours_in_the_pure_crystal": [{"to": "3 Si", "distance_Å": 1.88, "stretching_constant_eV_per_Å2": 10.3}, {"to": "1 Si", "distance_Å": 1.89, "stretching_constant_eV_per_Å2": 9.6}], "principal_stiffnesses_against_moving_that_atom_alone_eV_per_Å2": {"F": [3.1, 3.4, 4.5], "C in the pure crystal": [25.0, 25.5, 25.5]}}, "HSE06": {"mean_conductivity_at_300_K_without_free_carriers_W_per_m_K": {"pure": 454, "1e17 per cm³": 451, "1e18 per cm³": 431, "1e19 per cm³": 349, "1e20 per cm³": 183, "1e21 per cm³": 60.1}, "defects_per_cm3_that_lower_it_by": {"a tenth": 2.5e+18, "half": 5.6e+19}, "with_1e20_defects_per_cm3": {"fall_at_300_K_percent": 60, "added_thermal_resistivity_at_300_K_m_K_per_kW": 3.3, "conductivity_at_300_K_with_part_of_the_scattering_W_per_m_K": {"the change of mass alone": 439, "the change of the bonds alone": 184}, "other_conductivities_W_per_m_K": {"across c, at 300 K": {"pure": 482, "with_defects": 189}, "along c, at 300 K": {"pure": 396, "with_defects": 170}, "at 200 K": {"pure": 973, "with_defects": 278}, "at 400 K": {"pure": 287, "with_defects": 139}, "at 600 K": {"pure": 165, "with_defects": 97.8}, "with boundaries that limit free paths to 20 nm, at 300 K": {"pure": 33.0, "with_defects": 26.4}, "with boundaries that limit free paths to 100 nm, at 300 K": {"pure": 98.2, "with_defects": 58.1}, "with boundaries that limit free paths to 1000 nm, at 300 K": {"pure": 251, "with_defects": 100}}, "below_which_half_of_the_heat_is_carried_by_relaxation_times_at_300_K": {"frequency_THz": {"pure": 5.1}, "free_path_nm": {"pure": 820}}, "mean_scattering_rates_of_phonons_at_300_K_per_ns": {"2 THz": {"by_the_defects": 0.8, "by_their_mass_alone": 0.0044, "by_their_bonds_alone": 0.72, "in_the_pure_crystal": 1.8}, "3 THz": {"by_the_defects": 14, "by_their_mass_alone": 0.023, "by_their_bonds_alone": 7.6, "in_the_pure_crystal": 6.0}, "4 THz": {"by_the_defects": 240, "by_their_mass_alone": 0.075, "by_their_bonds_alone": 240, "in_the_pure_crystal": 5.9}, "6 THz": {"by_the_defects": 31, "by_their_mass_alone": 0.44, "by_their_bonds_alone": 100, "in_the_pure_crystal": 20}, "8 THz": {"by_the_defects": 100, "by_their_mass_alone": 2.5, "by_their_bonds_alone": 61, "in_the_pure_crystal": 30}, "12 THz": {"by_the_defects": 79, "by_their_mass_alone": 2.6, "by_their_bonds_alone": 72, "in_the_pure_crystal": 91}}}, "lowest_resonance": {"frequency_THz": 3.6}, "the_guest's_neighbours": [{"to": "1 Si", "distance_Å": 1.91}, {"to": "2 Si", "distance_Å": 2.24}, {"to": "1 Si", "distance_Å": 2.34}], "C's_neighbours_in_the_pure_crystal": [{"to": "3 Si", "distance_Å": 1.88, "stretching_constant_eV_per_Å2": 10.8}, {"to": "1 Si", "distance_Å": 1.89, "stretching_constant_eV_per_Å2": 10.1}], "principal_stiffnesses_against_moving_that_atom_alone_eV_per_Å2": {"F": [3.2, 3.5, 4.3], "C in the pure crystal": [25.8, 26.3, 26.3]}}, "PBEsol": {"no_result": "Its force constants in PBEsol, in the small supercell, leave one distortion unstable, but relaxing along that gained under 1 meV. So either its well is too flat for these force constants to resolve, or the single k-point has softened it, and no harmonic scattering rates can be given."}}, "agreement": "At 300 K, 1e20 of these defects per cm³ lower the mean conductivity by 59% in r²SCAN and 60% in HSE06. So the methods agree closely on the added resistivity, whose largest value is 1.05 times the smallest. Beside that of the C that it replaces, the guest's mean stiffness is 86% lower in r²SCAN and 86% lower in HSE06. In r²SCAN and HSE06 the change of the bonds alone scatters more than that of mass. The lowest resonance is at 3.6 THz in r²SCAN and 3.6 THz in HSE06.", "structure": {"host": {"cell_in_Å": {"r²SCAN": {"a": 3.076, "c": 10.071}, "HSE06": {"a": 3.069, "c": 10.048}, "PBEsol": {"a": 3.079, "c": 10.08}}, "sites_in_r²SCAN": [["Si", "2a", 0.0, 0.0, 0.0], ["Si", "2b", 0.3333, 0.6667, 0.25], ["C", "2a", 0.0, 0.0, 0.1874], ["C", "2b", 0.3333, 0.6667, 0.4381]], "starting_structure": "a calculated one from the Alexandria database"}, "the_guest's_place_in_r²SCAN_as_fractions_of_the_cell": [0.404, 0.701, 0.447], "nearby_atoms_in_r²SCAN_in_Å_from_the_guest_with_x_along_a_and_y_in_the_plane_of_a_and_b": [["F", 0.0, 0.0, 0.0], ["Si", 1.54, 0.89, 0.61], ["Si", -0.15, -2.18, 0.65], ["Si", -1.97, 0.96, 0.65], ["Si", -0.16, -0.09, -2.36], ["C", 1.37, 0.79, 2.42], ["C", 2.91, -0.1, -0.1], ["C", 1.37, 2.57, -0.1], ["C", -0.16, -1.86, 2.43], ["C", -1.7, 0.79, 2.43], ["C", 1.39, 0.8, -2.62], ["C", -1.69, 2.58, -0.1], ["C", 1.39, -2.75, -0.1], ["C", -0.16, -1.88, -2.62], ["C", -1.71, 0.8, -2.62], ["C", -3.23, -0.1, -0.1], ["C", -1.7, -2.74, -0.1]]}, "notes": {"on all the methods": ["These values are for this defect alone, spread at random, with no clusters or precipitates. The higher concentrations may be far more than the crystal can dissolve.", "A charged defect comes with free carriers or with other defects that balance its charge, and their own scattering is left out, as is any heat that carriers conduct. For a shallow dopant, the free carriers can scatter more than the dopant does.", "The charge's pull on the ions is included only within the supercell. In 16 tests in r²SCAN, carrying it on to 11 Å by Coulomb's law typically raised the added resistivity by about 10% (from −4 to +21%), so it's probably a little low here, unless other charges screen that pull. The rates at the lowest frequencies typically rose by half, and at most nearly threefold, while some others fell. In 56 more tests it moved the lowest resonance by over 10% in about a tenth, and at most by a factor of two.", "Spin–orbit coupling is left out.", "In r²SCAN, the added resistivity at 1e20 per cm³ changes by 3.2% without the finest mesh of wavevectors, by relaxation times, and by 1% if the second neighbours' own force constants come from the strain alone.", "The pure crystal's own force constants and scattering rates were calculated once beforehand, in 392 core-hours, which the runs below leave out.", "VASP prints its BRMIX warning once in a charged cell's first, rough run, since that starts from neutral atoms' density. That one is harmless."], "on r²SCAN": ["One distortion of the atoms around the defect is nearly unstable, with 3.7% of its stiffness in the pure crystal. Small errors in the force constants then matter much, so these values are rough."], "on HSE06": ["One distortion of the atoms around the defect is nearly unstable, with 3.6% of its stiffness in the pure crystal. Small errors in the force constants then matter much, so these values are rough.", "Left free, it lost some of the symmetry of r²SCAN's structure in the small supercell, but gained under 1 meV by that. The single k-point lacks that symmetry too and is the likely cause, so it was relaxed again with the symmetry held, and that is the structure used."]}, "run_times": ["r²SCAN relaxation in VASP, 3 runs (72 to 256 atoms): 236 to 1,661 s each on 32 vCPUs (AMD EPYC, Intel Xeon).", "r²SCAN relaxation in VASP (72 atoms): 64 s on 16 vCPUs (Intel Xeon).", "r²SCAN force constants in VASP (72 atoms): 1,880 s on 16 vCPUs (AMD EPYC).", "the change in the force constants, and the supercell's stability, 5 runs: 1 to 2 s each on 4 vCPUs (AMD EPYC, Intel Xeon).", "r²SCAN force constants in VASP, 6 runs (256 atoms): 1,687 to 2,227 s each on 32 vCPUs (AMD EPYC, Intel Xeon).", "the T-matrix, and the Boltzmann equation in phono3py, 2 runs: 241 to 248 s each on 16 vCPUs (Intel Xeon).", "the scattering's phase shifts, for any resonances, 2 runs: 62 to 87 s each on 16 vCPUs (AMD EPYC, Intel Xeon).", "HSE06 relaxation in VASP, 2 runs (72 atoms): 312 to 391 s each on 16 vCPUs (AMD EPYC).", "HSE06 force constants in VASP, 2 runs (72 atoms): 489 to 1,759 s each on 16 vCPUs (AMD EPYC).", "PBEsol relaxation in VASP, 2 runs (72 atoms): 256 to 265 s each on 16 vCPUs (AMD EPYC).", "PBEsol force constants in VASP, 2 runs (72 atoms): 98 to 309 s each on 16 vCPUs (AMD EPYC)."]}